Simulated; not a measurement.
{"conductor": "Os (hcp)", "space_group": "P6_3/mmc (194)", "shape": "a free-standing (0001) film", "atoms_in_the_bare_cut's_repeat": "Os", "nominal_thickness_nm_at_r²SCAN's_lattice": 0.22, "series": ["The (0001) films of Os (hcp)"], "about": "The ballistic conductance counts the channels that are open along the current, with the atoms at rest. It's the most that this perfect periodic structure could pass, with ideal contacts, and isn't a resistivity: a real line conducts far less once it's longer than a mean free path, and roughness can scatter its surface's states most.", "method": "Plane-wave PAW DFT in VASP, in r²SCAN, PBEsol and RPBE, at 450 eV, with the datasets Os, about 15 Å of vacuum and no dipole correction. The structure is r²SCAN's, and in PBEsol and RPBE it's scaled evenly to that method's own bulk volume, without being relaxed again. The self-consistent run, which gives the work function, has a Gaussian smearing of 0.06 eV, and k-points that span 60 Å or more. In its fixed potential we took the bands and their slopes at 1002 k-points in r²SCAN, on a mesh that is 3 times as fine near the Fermi level. Our own script then continued each level linearly across its cell of that mesh, found the chemical potential at 300 K, and averaged the number of open channels over the electrons' energies. The bulk's values are calculated likewise, along the same direction. The nominal thickness is that of a layer that holds the conductor's atoms at the bulk's mean volume for an atom. The excess energy is at 0 K, over as much of the bulk crystal as its atoms make. 1 fΩ m² is 10⁻¹⁵ Ω m², and one quantum is 77.5 µS.", "structure_found_by": "It's a flat cut through the crystal. It keeps r²SCAN's bulk lattice along its plane, in the shortest repeat. PBEsol relaxed all its atoms, both as cut and from a shaken start with no symmetry. The shaken one ended no lower, to within 3 meV, so r²SCAN then relaxed the other. Longer repeats and other packings weren't searched, so it needn't be the lowest form, and a real film might reconstruct or break up. r²SCAN's relaxation has 0.1 eV of smearing, and k-points that span 40 Å or more. With those it also tried a start with parallel moments. The cell is 0.213 eV lower with moments, so it was relaxed again with them, and the other methods start from those. Each method's final run also started from larger moments, whose state is taken, with no further relaxation, if it's over 3 meV lower. Another magnetic order may be lower still.", "tests": "Our sums gave free electrons' exact conductance within 1% in one, two and three dimensions, but they can miscount at a node or a small gap, usually upwards, unless the mesh there is very fine. Several metals' bulk conductances are within about 1% of those that a second code, our DFT code, gave by another method, and CoSi's and CuAl2's within 3%. A finer mesh moved most tested bulks' by at most about 1%. In seven films, of Cu, Ru, Mo, NiAl, MoP, CoSi and NbAs, a cutoff of 600 eV, 5 Å more vacuum, denser k-points or a finer mesh for the bands moved r²SCAN's conductance by at most 1.1%, its excess energy by 0.4% and its work function by 0.03 eV (0.7%). ", "lab_check": "The conductance hasn't been checked against measurements. The work functions missed our check, on 24 clean faces of ten elements, in films of 1.5 nm or more, against Derry, Kern and Worth's recommended values (as arXiv:1902.07811 quotes them). On average r²SCAN's were 0.28 eV (5.9%) off, PBEsol's 0.20 eV (4.2%) and RPBE's 0.41 eV (8.7%), mostly too low, where our mark was 5%. Their changes between faces were 38 to 43% off, against a mark of 35%, though about 89% had the right sign.", "doubts": ["Some of these results are doubtful; see the notes after them."], "results": {"r²SCAN": {"ballistic_conductance_along": {"[11-20]": {"in_quanta_of_2e2_over_h_per_nm_of_width": 9.2, "per_area_of_the_cross_section_per_fOhm_m2": 3.3, "the_bulk's_per_fOhm_m2": 1.17, "over_the_bulk's": 2.81, "quanta_with_the_chemical_potential_shifted_by_eV": {"-0.2": 9.48, "-0.1": 9.35, "+0.1": 9.07, "+0.2": 8.95}, "percent_in_the_up_spin": 43, "conductivity_over_the_bulk's_if_all_states_had_one_lifetime": 3.34}, "[1-100]": {"in_quanta_of_2e2_over_h_per_nm_of_width": 9.01, "per_area_of_the_cross_section_per_fOhm_m2": 3.23, "the_bulk's_per_fOhm_m2": 1.12, "over_the_bulk's": 2.88, "quanta_with_the_chemical_potential_shifted_by_eV": {"-0.2": 9.39, "-0.1": 9.19, "+0.1": 8.87, "+0.2": 8.75}, "percent_in_the_up_spin": 43, "conductivity_over_the_bulk's_if_all_states_had_one_lifetime": 3.34}}, "density_of_states_at_the_chemical_potential_per_eV_and_atom_of_the_conductor": 1.5, "the_bulk's_density_of_states": 0.577, "work_function_eV": 5.57, "excess_energy_eV_per_atom": 2.954, "excess_energy_per_nominal_surface_J_m2": 3.64, "moments_in_the_atoms'_spheres_muB": {"least": 1.54, "most": 1.54, "sum": 1.54}}, "PBEsol": {"lengths_scaled_by": 0.9967, "ballistic_conductance_along": {"[11-20]": {"in_quanta_of_2e2_over_h_per_nm_of_width": 11.2, "per_area_of_the_cross_section_per_fOhm_m2": 4.02, "the_bulk's_per_fOhm_m2": 1.19, "over_the_bulk's": 3.38, "quanta_with_the_chemical_potential_shifted_by_eV": {"-0.2": 10.8, "-0.1": 11.0, "+0.1": 11.4, "+0.2": 11.2}, "percent_in_the_up_spin": 45, "conductivity_over_the_bulk's_if_all_states_had_one_lifetime": 3.69}, "[1-100]": {"in_quanta_of_2e2_over_h_per_nm_of_width": 11.0, "per_area_of_the_cross_section_per_fOhm_m2": 3.97, "the_bulk's_per_fOhm_m2": 1.14, "over_the_bulk's": 3.5, "quanta_with_the_chemical_potential_shifted_by_eV": {"-0.2": 10.7, "-0.1": 10.9, "+0.1": 11.3, "+0.2": 11.2}, "percent_in_the_up_spin": 45, "conductivity_over_the_bulk's_if_all_states_had_one_lifetime": 3.69}}, "density_of_states_at_the_chemical_potential_per_eV_and_atom_of_the_conductor": 1.84, "the_bulk's_density_of_states": 0.59, "work_function_eV": 6.0, "excess_energy_eV_per_atom": 3.192, "excess_energy_per_nominal_surface_J_m2": 3.96, "moments_in_the_atoms'_spheres_muB": {"least": 0.71, "most": 0.71, "sum": 0.71}}, "RPBE": {"lengths_scaled_by": 1.0085, "ballistic_conductance_along": {"[11-20]": {"in_quanta_of_2e2_over_h_per_nm_of_width": 10.7, "per_area_of_the_cross_section_per_fOhm_m2": 3.79, "the_bulk's_per_fOhm_m2": 1.17, "over_the_bulk's": 3.25, "quanta_with_the_chemical_potential_shifted_by_eV": {"-0.2": 10.6, "-0.1": 10.8, "+0.1": 10.3, "+0.2": 10.1}, "percent_in_the_up_spin": 46, "conductivity_over_the_bulk's_if_all_states_had_one_lifetime": 3.6}, "[1-100]": {"in_quanta_of_2e2_over_h_per_nm_of_width": 10.6, "per_area_of_the_cross_section_per_fOhm_m2": 3.78, "the_bulk's_per_fOhm_m2": 1.12, "over_the_bulk's": 3.38, "quanta_with_the_chemical_potential_shifted_by_eV": {"-0.2": 10.5, "-0.1": 10.7, "+0.1": 10.2, "+0.2": 9.94}, "percent_in_the_up_spin": 46, "conductivity_over_the_bulk's_if_all_states_had_one_lifetime": 3.6}}, "density_of_states_at_the_chemical_potential_per_eV_and_atom_of_the_conductor": 2.2, "the_bulk's_density_of_states": 0.629, "work_function_eV": 5.57, "excess_energy_eV_per_atom": 2.683, "excess_energy_per_nominal_surface_J_m2": 3.25, "moments_in_the_atoms'_spheres_muB": {"least": 1.04, "most": 1.04, "sum": 1.04}}, "PBEsol+SOC": {"no_result": "It's magnetic in PBEsol, and we added spin–orbit coupling only where there are no moments."}}, "agreement_on_the_conductance_per_area": {"[11-20]": {"range_across_methods_as_percent_of_their_mean": 19, "it_is": "above the bulk's in every method"}, "[1-100]": {"range_across_methods_as_percent_of_their_mean": 20, "it_is": "above the bulk's in every method"}}, "inside_the_film": {"about": "In r²SCAN. The shares of the conductance along [11-20] weigh each state by its projections on the atoms' spheres, which favour d orbitals.", "layers": 1, "percent_of_the_conductance_by_layer_from_the_top": [["Os", 100.0]]}, "structure_in_r²SCAN": {"repeat_A": [[2.7405, 0.0, 0.0], [1.3703, 2.3734, 0.0]], "currents'_directions": {"[11-20]": [1.0, 0.0, 0.0], "[1-100]": [0.0, -1.0, 0.0]}, "atoms_A": [["Os", 1.37, 0.791, 7.5]], "their_moments_muB": [1.61]}, "notes_on_the_results": {"doubts": ["The density hadn't fully settled in the relaxation's last step, so the structure and the moments that are listed with it are less sure.", "It has moments in r²SCAN, unlike the bulk in these runs. r²SCAN tends to overestimate a metal's moments, so they may be too large or spurious.", "The methods differ by over half on the largest moment, which is part of their spread.", "In r²SCAN a start from larger moments didn't settle or gave no result."]}, "run_times": ["r²SCAN relaxation of a bulk crystal, in VASP, 2 runs (2 atoms): 18 to 80 s each on 16 vCPUs (AMD EPYC, Intel Xeon).", "r²SCAN bands of a bulk crystal, in VASP (2 atoms): 145 s on 16 vCPUs (AMD EPYC).", "PBEsol relaxation of a bulk crystal, in VASP, 2 runs (2 atoms): 9 to 31 s each on 16 vCPUs (AMD EPYC, Intel Xeon).", "PBEsol bands of a bulk crystal, in VASP (2 atoms): 44 s on 16 vCPUs (Intel Xeon).", "RPBE relaxation of a bulk crystal, in VASP, 2 runs (2 atoms): 13 to 30 s each on 16 vCPUs (AMD EPYC, Intel Xeon).", "RPBE bands of a bulk crystal, in VASP (2 atoms): 77 s on 16 vCPUs (AMD EPYC).", "PBEsol bands with spin–orbit coupling of a bulk crystal, in VASP (2 atoms): 180 s on 16 vCPUs (Intel Xeon).", "PBEsol relaxation of a film, in VASP, 2 runs (1 atoms): 7 to 13 s each on 16 vCPUs (AMD EPYC, Intel Xeon).", "r²SCAN relaxation of a film, in VASP, 2 runs (1 atoms): 17 to 53 s each on 16 vCPUs (AMD EPYC, Intel Xeon).", "r²SCAN single point of a film, in VASP, 2 runs (1 atoms): 79 to 147 s each on 16 vCPUs (AMD EPYC, Intel Xeon).", "r²SCAN bands of a film, in VASP (1 atoms): 502 s on 16 vCPUs (AMD EPYC).", "r²SCAN single point of a bulk crystal, in VASP (2 atoms): 44 s on 16 vCPUs (Intel Xeon).", "PBEsol bands of a film, in VASP (1 atoms): 299 s on 16 vCPUs (AMD EPYC).", "PBEsol single point of a film, in VASP (1 atoms): 100 s on 16 vCPUs (AMD EPYC).", "PBEsol single point of a bulk crystal, in VASP (2 atoms): 14 s on 16 vCPUs (Intel Xeon).", "RPBE bands of a film, in VASP (1 atoms): 87 s on 16 vCPUs (AMD EPYC).", "RPBE single point of a film, in VASP (1 atoms): 88 s on 16 vCPUs (AMD EPYC).", "RPBE single point of a bulk crystal, in VASP (2 atoms): 15 s on 16 vCPUs (AMD EPYC)."]}